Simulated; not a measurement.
{"series": "A vacancy of O (3-fold in the interior), in a stack of monoclinic HfO₂(010) between Mo(110) electrodes, by its depth", "what_changes": "its depth", "about": "These values are gathered from the members' own records, and the series may have further members that aren't given here. A pair of members is compared in the methods that have both. The methods disagree on it if two put it in opposite orders, each by more than any stated margin, and it's otherwise too close to tell if one is within that margin. Signs are counted likewise. A percentage is null where the mean size is within the margin. Agreement between methods doesn't show that they're right.", "quantities": [{"quantity": "the formation energy at the electrode's Fermi level, with atoms from their elements, in eV", "methods_and_checks": ["Plane-wave PAW DFT, with waves that fade out about a cutoff of 510 eV and end at 561, a shifted 2×2×1 k-mesh and 0.2 eV of Gaussian smearing, extrapolated to none. The meta-GGA r²SCAN relaxed all the atoms, and so did the screened hybrid HSE06 for a defect that was put over 3.5 Å into the oxide. The other values, with the meta-GGA LAK's and the GGA PBEsol's, are single points on r²SCAN's structures. Each functional's last run had a search for lower electronic states, and a free spin unless a note says otherwise. A hybrid gives the oxide the widest gap of these, and is the least suited to the metal. Against 10 measured barriers for electrons, in stacks with stoichiometric interfaces, HSE06 was 1.34 eV off on average (42% of their size), mostly too low. That failed our check, as it did no better between like cases than predicting no change. Against 8 measured barriers for electrons, in stacks with oxidised interfaces, HSE06 was 0.80 eV off on average (25% of their size), mostly too low. That failed our check, as it did no better between like cases than predicting no change. A defect's shift of the barrier had the measured sign in 9 of 9 cases in HSE06, as a median over sites, though 7 of those medians were under 0.1 eV. No formation energy or size of a shift was checked. The cell is neutral, so any charge on the defect comes from the electrodes, whose Fermi level sets it. Every value is for this cell's 9.4 × 10¹³ defects per cm², with no correction to a lone defect. Inside the oxide that density favours smaller charges, lowers a positive defect's levels and raises a negative one's. No value has vibrations or temperature."], "members": [{"member": "1.6 Å from the electrode's outer plane at interface 1, where O79 had two Hf and two Mo", "HSE06": 4.55, "LAK": 4.64, "r²SCAN": 4.78, "PBEsol": 4.61}, {"member": "4.4 Å from the electrode's outer plane at interface 1, in the monoclinic HfO₂, where O105 had three Hf", "note": "The functionals give it different charges, as the electrode's gain shows, and so different shifts. In HSE06 the bonding also changed over 5 Å from the defect (Mo68–O76), which is particular to this model, and the bands' shifts include that dipole. The barrier's shift is this form's, and not the defect's in general. In r²SCAN another form is 0.02 eV higher, and at this cell's density shifts it by −0.43 eV instead of −0.13.", "HSE06": 6.22, "LAK": 6.46, "r²SCAN": 6.49}, {"member": "6.2 Å from the electrode's outer plane at interface 1, in the monoclinic HfO₂, where O119 had three Hf", "note": "Its charge state is +1 in HSE06, LAK and r²SCAN. It's only metastable here: a relaxation in which the vacancy hopped or its surroundings rebonded gave a lower formation energy, of about 5.74 eV in HSE06 and about 6.03 eV in r²SCAN. In HSE06 charge 0 is only 0.03 eV higher. In LAK charge 0 is only 0.01 eV higher. In r²SCAN charge 0 is only 0.05 eV higher.", "HSE06": 6.44, "LAK": 6.65, "r²SCAN": 6.7}, {"member": "8.7 Å from the electrode's outer plane at interface 1, in the monoclinic HfO₂, where O141 had three Hf", "note": "Its charge state is 0 in HSE06, LAK and r²SCAN.", "HSE06": 6.59, "LAK": 6.79, "r²SCAN": 6.87}, {"member": "9.6 Å from the electrode's outer plane at interface 2, in the monoclinic HfO₂, where O166 had three Hf", "note": "Its charge state is 0 in HSE06, LAK and r²SCAN. In r²SCAN charge +1 is only 0.09 eV higher.", "HSE06": 6.57, "LAK": 6.78, "r²SCAN": 6.85}, {"member": "7.1 Å from the electrode's outer plane at interface 2, in the monoclinic HfO₂, where O189 had three Hf", "note": "Its charge state is 0 in HSE06, LAK and r²SCAN.", "HSE06": 6.53, "LAK": 6.72, "r²SCAN": 6.81}, {"member": "4.5 Å from the electrode's outer plane at interface 2, in the monoclinic HfO₂, where O215 had three Hf", "note": "Its charge state is +2 in HSE06 and +1 in LAK and r²SCAN. In HSE06 charge +1 is only 0.04 eV higher. In LAK charge +2 is only 0.09 eV higher. In r²SCAN charge +2 is only 0.02 eV higher, and may well be the lower for a lone defect.", "HSE06": 5.96, "LAK": 6.25, "r²SCAN": 6.27}, {"member": "2.2 Å from the electrode's outer plane at interface 2, where O240 had two Hf and one Mo", "HSE06": 4.25, "LAK": 4.38, "r²SCAN": 4.59, "PBEsol": 4.49}], "agreement": {"margin": 0.05, "all methods": {"on_each_member's_sign": {"agree": 8, "disagree": 0}, "on_each_pair's_order": {"agree": 26, "disagree": 0, "too_close_to_tell": 2}}, "LAK against HSE06": {"on_each_member's_sign": {"agree": 8, "disagree": 0}, "on_each_pair's_order": {"agree": 26, "disagree": 0, "too_close_to_tell": 2}, "mean_difference": 0.195, "mean_absolute_difference_as_percent_of_the_mean_size": 3.3, "mean_absolute_difference_in_changes_between_members_as_percent_of_their_mean_size": 7.1}, "r²SCAN against HSE06": {"on_each_member's_sign": {"agree": 8, "disagree": 0}, "on_each_pair's_order": {"agree": 26, "disagree": 0, "too_close_to_tell": 2}, "mean_difference": 0.281, "mean_absolute_difference_as_percent_of_the_mean_size": 4.8, "mean_absolute_difference_in_changes_between_members_as_percent_of_their_mean_size": 3.7}, "PBEsol against HSE06": {"on_each_member's_sign": {"agree": 2, "disagree": 0}, "on_each_pair's_order": {"agree": 1, "disagree": 0}, "mean_difference": 0.15, "mean_absolute_difference_as_percent_of_the_mean_size": 3.4, "mean_absolute_difference_in_changes_between_members_as_percent_of_their_mean_size": 60.0}}}, {"quantity": "the shift of the electron barrier at the nearer interface, in eV", "methods_and_checks": ["Plane-wave PAW DFT, with waves that fade out about a cutoff of 510 eV and end at 561, a shifted 2×2×1 k-mesh and 0.2 eV of Gaussian smearing, extrapolated to none. The meta-GGA r²SCAN relaxed all the atoms, and so did the screened hybrid HSE06 for a defect that was put over 3.5 Å into the oxide. The other values, with the meta-GGA LAK's and the GGA PBEsol's, are single points on r²SCAN's structures. Each functional's last run had a search for lower electronic states, and a free spin unless a note says otherwise. A hybrid gives the oxide the widest gap of these, and is the least suited to the metal. Against 10 measured barriers for electrons, in stacks with stoichiometric interfaces, HSE06 was 1.34 eV off on average (42% of their size), mostly too low. That failed our check, as it did no better between like cases than predicting no change. Against 8 measured barriers for electrons, in stacks with oxidised interfaces, HSE06 was 0.80 eV off on average (25% of their size), mostly too low. That failed our check, as it did no better between like cases than predicting no change. A defect's shift of the barrier had the measured sign in 9 of 9 cases in HSE06, as a median over sites, though 7 of those medians were under 0.1 eV. No formation energy or size of a shift was checked. The cell is neutral, so any charge on the defect comes from the electrodes, whose Fermi level sets it. Every value is for this cell's 9.4 × 10¹³ defects per cm², with no correction to a lone defect. Inside the oxide that density favours smaller charges, lowers a positive defect's levels and raises a negative one's. No value has vibrations or temperature."], "members": [{"member": "1.6 Å from the electrode's outer plane at interface 1, where O79 had two Hf and two Mo", "HSE06": 0.04, "LAK": 0.04, "r²SCAN": 0.04, "PBEsol": 0.03}, {"member": "4.4 Å from the electrode's outer plane at interface 1, in the monoclinic HfO₂, where O105 had three Hf", "note": "The functionals give it different charges, as the electrode's gain shows, and so different shifts. In HSE06 the bonding also changed over 5 Å from the defect (Mo68–O76), which is particular to this model, and the bands' shifts include that dipole. The barrier's shift is this form's, and not the defect's in general. In r²SCAN another form is 0.02 eV higher, and at this cell's density shifts it by −0.43 eV instead of −0.13.", "HSE06": -0.43, "LAK": -0.13, "r²SCAN": -0.13}, {"member": "2.2 Å from the electrode's outer plane at interface 2, where O240 had two Hf and one Mo", "HSE06": -0.03, "LAK": -0.02, "r²SCAN": -0.03, "PBEsol": -0.03}], "agreement": {"margin": 0.02, "all methods": {"on_each_member's_sign": {"agree": 2, "disagree": 0, "too_close_to_tell": 1}, "on_each_pair's_order": {"agree": 3, "disagree": 0}}, "LAK against HSE06": {"on_each_member's_sign": {"agree": 2, "disagree": 0, "too_close_to_tell": 1}, "on_each_pair's_order": {"agree": 3, "disagree": 0}, "mean_difference": 0.103, "mean_absolute_difference_as_percent_of_the_mean_size": 62.0, "mean_absolute_difference_in_changes_between_members_as_percent_of_their_mean_size": 63.8}, "r²SCAN against HSE06": {"on_each_member's_sign": {"agree": 3, "disagree": 0}, "on_each_pair's_order": {"agree": 3, "disagree": 0}, "mean_difference": 0.1, "mean_absolute_difference_as_percent_of_the_mean_size": 60.0, "mean_absolute_difference_in_changes_between_members_as_percent_of_their_mean_size": 63.8}, "PBEsol against HSE06": {"on_each_member's_sign": {"agree": 2, "disagree": 0}, "on_each_pair's_order": {"agree": 1, "disagree": 0}, "mean_difference": -0.005, "mean_absolute_difference_as_percent_of_the_mean_size": 14.3, "mean_absolute_difference_in_changes_between_members_as_percent_of_their_mean_size": 14.3}}}]}